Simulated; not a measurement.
{"formula": "YbPdZn", "space_group": "Pnma", "property": "plasma frequency and Fermi velocity", "method": {"name": "r²SCAN", "program": "The DFT code and BoltzTraP2 26.3.1", "known_error": "In our tests on 28 metals, its plasma frequencies missed the measured ones by 13% in the median and were mostly too high, most of all in the magnets Fe and FeSn, at 1.7 and 2.6 times the measured."}, "notes": ["BoltzTraP2 interpolated the bands from 1050 irreducible k-points. The sums over the Fermi surface are at 300 K, without spin–orbit coupling. The plasma frequency is Drude's, unscreened. All electrons are taken to have one mean free path λ, which isn't calculated. Correlations that make electrons heavier are left out.", "The remaining notes are on the crystal's structure and ground state.", "r²SCAN binds trivalent Yb too weakly, by about 0.6 eV for each Yb atom beyond its usual error, and divalent YbCl₂ by 0.4, in our tests against measurement. It also puts Yb's filled 4f levels too high, which narrows the gap of a compound of divalent Yb or closes it."], "caution": "The crystal's structure or ground state is in some doubt; see the notes after the results.", "structure": {"cell": {"a": 6.944, "b": 4.255, "c": 7.818}, "sites": [["Yb", "4c", 0.0206, 0.25, 0.1907], ["Pd", "4c", 0.2774, 0.25, 0.8894], ["Zn", "4c", 0.1586, 0.25, 0.5715]], "relaxed_in": "r²SCAN", "starting_structure": "a calculated one from the Materials Project"}, "values": {"plasma_frequency_eV": 3.64, "rms_fermi_velocity_1e5_m_per_s": 3.89, "resistivity_times_mean_free_path_1e-16_ohm_m2": 15.4, "lowest_plasma_frequency_eV": 3.16, "highest_plasma_frequency_eV": 4.03, "resistivity_times_mean_free_path_along_best_axis_1e-16_ohm_m2": 12.4, "resistivity_times_mean_free_path_along_worst_axis_1e-16_ohm_m2": 19.2}, "ground_state": {"method": "r²SCAN", "program": "dft", "energy_above_hull_meV_per_atom": 0, "magnetic_order": "none"}, "notes_on_the_results": {"notes": ["The plasma frequency is 4.03 eV along b, 3.67 along a and 3.16 along c, with a root mean square of 3.64. On their own k-mesh, these sums have 0.64 states per eV and atom at the Fermi level.", "The resistivity times λ is 12.4 × 10⁻¹⁶ Ω m² along b, 15.9 along a and 19.2 along c, with a harmonic mean of 15.4.", "The remaining notes are on the crystal's structure and ground state.", "Learned potentials relaxed some other structures of this formula and put them higher, and DFT didn't calculate them, so one may still be lower.", "Spin–orbit coupling takes the ground state's density of states at the Fermi level from 0.67 to 1.49 per eV per atom. So large a change may come from a sharp peak, and is then unreliable."]}, "run_times": {"this_property": ["r²SCAN single point with band energies, 8 runs (12 atoms, 224 k-points): from 15 s (bands at 69 k-points) to 30 s (bands at 525 k-points) on 16 vCPUs (AMD EPYC), summing to 3.3 min.", "BoltzTraP2, band interpolation and Boltzmann transport, 4 runs (12 atoms, 34 bands): from 13 s (164 irreducible k-points) to 19 s (1,050 irreducible k-points) on 4 vCPUs (Intel Xeon), summing to 63 s.", "Together these used 57 vCPU-minutes."]}}